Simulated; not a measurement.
{"step": "Al(C2H5)3F* + TiF3* → Al(C2H5)2F* + Ti(C2H5)F3*", "face": "γ-TiAl(110)", "about": "Part of a network of reactions for the thermal atomic layer deposition of TiAl on itself. The slab was cut from the crystal at rev-vdW-DF2's lattice (a = 2.808, c = 4.064 Å), and is 8.4 Å thick, with its lowest 57% of atoms held and Al outermost. Its indices are those of the usual four-atom cell, whose a is √2 times that one. In rev-vdW-DF2 it had the lowest surface energy, by only 1 to 3%, of 8 endings of 5 low-index faces that aren't polar, each in its smallest cell, at chemical potentials midway between those of the film's equilibria with its two neighbouring solids. In rev-vdW-DF2's tests of this slab with Cl, CO and an adatom, a finer k-mesh than the energies' moved an energy of adsorption by up to 0.02 eV (1.3%), a wider cell (where the site was the same) by 0.02 eV (1.4%), and more held layers by 0.09 eV (6.0%), where the percentages are of those energies' mean size. The film is taken to be this form of the crystal, though it may grow in another, or be amorphous. The clean slab has no moment in rev-vdW-DF2, but r²SCAN+rVV10 has a magnetic state that is 5 meV an atom lower, which isn't used.", "method": "Plane-wave PAW DFT in our DFT code. rev-vdW-DF2 made the structures and vibrations, from starts that learned potentials proposed, and r²SCAN+rVV10, optB88-vdW and RPBE are single points on those structures. optB88-vdW is close kin to rev-vdW-DF2, so their agreement shows little, and RPBE has no dispersion, so it binds large fragments too weakly. A star marks what is adsorbed. Each fragment is alone in its cell on a clean face, where a film that grows is crowded and rough. Energies are electronic, with no zero-point energy unless they say so. The slab is Al64Ti48, with its lowest 64 atoms held, in a cell of 1.83 nm² by 27.5 Å, with a dipole correction. Its k-mesh is 2×2 shifted for structures and 2×2 shifted for energies, which are extrapolated from a Gaussian smearing of 0.2 eV. Each energy had a search for lower electronic states. rev-vdW-DF2's also tested for a magnet, and the other methods have spin only where it found one. Wavenumbers are with the slab held still, so by the reduced mass the stretch of a bond to one of its atoms is too low, by up to about half where that atom is much the lighter. Reactants and products are each at their lowest found, and apart, from runs that aren't among those timed here. Atoms count as bonded within 1.22 times the sum of their covalent radii plus 0.1 Å, and hollows of different stacking aren't told apart.", "search": "The learned potential PET-MAD began 18 scans and 40 guesses with the bonds half made, and refined the lowest, which it also tried at 24 other places. Another learned potential climbed from 32 copies of the lowest tops. DFT tried 3 of the lowest paths, and a lower one may exist. Moves between sites and conformers are taken to be faster than the step. One calculator jumped between all these structures, which is the likely cause of any warning on its trajectory's energy.", "known_errors": ["Against 15 barriers of small molecules on Ru, Rh, Ir and NiAl, derived from measurements (three are those of functionals that match molecular beams, one of them RPBE), the mean absolute error was 0.41 eV (46% of the mean size) in rev-vdW-DF2, 0.50 (55%) in r²SCAN+rVV10, 0.35 (39%) in optB88-vdW and 0.16 (18%) in RPBE. On average rev-vdW-DF2 put the 7 from the gas 0.56 eV (77%) too low, the 5 splittings on the surface 0.29 eV (31%) too low and the 3 recombinations 0.28 eV (22%) too high. In rev-vdW-DF2, 29 differences between them of over 0.2 eV (0.87 on average) were 58% off, and 86% had the right sign. So rev-vdW-DF2 missed our pass mark (0.2 eV and 25%, with differences under 50% off and 85% right in sign). RPBE met it. Trends between faces are barely tested. No measured case had a halogen, a precursor or a large ligand, or was on Mo or a silicide.", "In all 26 whole reactions that were checked against tabulated enthalpies (of metal halides, carbonyls and RuO₄), all four methods put the way from the gaseous precursor to the film too far uphill, by a mean 1.6 to 1.9 eV a molecule (47% to 57% of the mean size). Their spread doesn't show this error, and how it's shared among the steps is unknown.", "A random 162 steps were searched again on PET-MAD alone, about three times as hard and from another seed. In rev-vdW-DF2 its top was over 0.1 eV lower (about 14% of a typical barrier) in 24, and that much higher in 11. Only 10 of the lower ones were converged saddles that lead to the products, and those were at most 0.5 eV lower.", "As a test of the program alone, VASP made r²SCAN+rVV10 single points on the same structures for 1099 steps of smaller fragments without spin. Its barriers differed from our DFT code's by a mean 0.004 eV (0.6% of their mean size), and by at most 0.03."], "outcome": "The top is a saddle that was converged on DFT's forces, with a negative curvature along its mode. DFT relaxations from its two sides gave the structures before and after it. Those could stop at 0.05 eV/Å, so either may be a shelf and no true minimum.", "top_above_the_reactants_eV": {"r²SCAN+rVV10": 0.54, "optB88-vdW": 0.66, "RPBE": 0.83}, "reaction_energy_eV": {"rev-vdW-DF2": -0.97, "r²SCAN+rVV10": -1.27, "optB88-vdW": -0.82, "RPBE": -0.59, "range": "0.68 eV, 75% of their mean size (0.45 eV without RPBE)", "signs": "agree"}, "rates": {"about": "By transition-state theory, at kT/h over the highest in free energy of the top and the two sides, with no tunnelling, diffusion or count of equivalent paths. Where two fragments meet, a constant is per site, and is to be multiplied by both coverages. The adsorbate's atoms vibrate harmonically on a rigid slab, with imaginary modes and those under 50 cm⁻¹ raised to that, which understates the entropy of what is loosely bound.", "°C": [200, 300, 400], "forward": {"rev-vdW-DF2_zero_point_change_to_the_top_eV": 0.02, "rev-vdW-DF2_prefactor_over_the_top_at_300_°C_per_s": "4.6e+12", "log10_rate_constant_per_s": {"rev-vdW-DF2": [5.2, 6.5, 7.5], "r²SCAN+rVV10": [6.6, 7.7, 8.4], "optB88-vdW": [5.4, 6.6, 7.6], "RPBE": [3.6, 5.2, 6.3], "range": [3.0, 2.5, 2.1], "range_without_RPBE": [1.4, 1.2, 0.9]}}, "backward": {"rev-vdW-DF2_zero_point_change_to_the_top_eV": -0.01, "rev-vdW-DF2_prefactor_over_the_top_at_300_°C_per_s": "2.5e+14", "log10_rate_constant_per_s": {"rev-vdW-DF2": [-3.0, 0.1, 2.2], "r²SCAN+rVV10": [-4.8, -1.4, 1.0], "optB88-vdW": [-1.3, 1.5, 3.4], "RPBE": [-0.6, 2.0, 3.9], "range": [4.2, 3.4, 2.9], "range_without_RPBE": [3.5, 2.9, 2.4]}}}, "in_rev-vdW-DF2": {"apart": {"Al(C2H5)3F*": "C to 1 Al; F to 1 Al", "TiF3*": "Ti to 4 Al and 1 Ti; F to 1 Al (×3)", "Al(C2H5)2F*": "Al to 3 Al and 1 Ti; C to 1 Al; F to 1 Al", "Ti(C2H5)F3*": "Ti to 4 Al and 1 Ti; C to 1 Al; F to 1 Al (×3)"}, "along_the_path": {"before": {"eV_against_the_top_on_the_structures_mesh": -1.04, "parting_Al1–C2_Å": 1.99, "forming_C2–Ti24_Å": 4.04, "bonded": "F to 1 Al (×4); Ti to 4 Al and 1 Ti"}, "top": {"eV_against_the_top_on_the_structures_mesh": 0.0, "parting_Al1–C2_Å": 3.18, "forming_C2–Ti24_Å": 2.17, "bonded": "F to 1 Al (×4); Ti to 4 Al and 1 Ti"}, "after": {"eV_against_the_top_on_the_structures_mesh": -0.68, "parting_Al1–C2_Å": 4.38, "forming_C2–Ti24_Å": 2.1, "bonded": "Al to 2 Al and 1 Ti; F to 1 Al (×4); Ti to 4 Al and 1 Ti"}}, "at_the_top": {"bonds_to_the_slab_Å": {"F23–Al(s)": [1.98], "Ti24–Al(s)": [2.91, 2.92, 2.92, 3.03], "Ti24–Ti(s)": [2.93], "F25–Al(s)": [1.87], "F26–Al(s)": [1.89], "F27–Al(s)": [1.84]}, "own_bonds_Å": {"C2–C5": 1.52, "Al1–C9": 1.95, "C9–C12": 1.53, "Al1–C16": 1.96, "C16–C19": 1.54, "Al1–F23": 1.79, "C2–Ti24": 2.17, "F23–Ti24": 2.43, "Ti24–F25": 2.03, "Ti24–F26": 1.96, "Ti24–F27": 2.04}, "bader_charge_e": -1.51, "bader_charges_e": {"Al1": 2.24, "C2": -0.29, "C5": 0.03, "C9": -0.7, "C12": 0.03, "C16": -0.71, "C19": 0.04, "F23": -0.98, "Ti24": 1.62, "F25": -0.87, "F26": -0.84, "F27": -0.87}, "work_function_eV": {"clean": 4.27, "with_it": 4.03}, "d_band_centre_of_the_bonded_atoms_when_clean_eV": 1.13, "largest_move_of_a_slab_atom_Å": 0.15, "wavenumbers_cm-1": "70i 35 44 48 56 59 65 79 87 96 107 118 129 137 147 155 171 185 195 196 205 232 235 250 287 302 316 328 340 393 421 430 441 464 565 576 577 622 669 868 874 903 915 940 942 975 993 997 1089 1179 1185 1212 1215 1219 1354 1362 1364 1381 1388 1390 1435 1441 1445 1448 1452 1460 2803 2902 2903 2910 2913 2931 2937 2938 2950 2968 2969 2985 2987 3000 3007", "structure_Å": "Al1 0.00 0.00 3.17; C2 -2.46 -1.91 3.79; H3 -1.62 -2.62 3.86; H4 -2.11 -0.89 4.06; C5 -3.62 -2.32 4.69; H6 -4.46 -1.61 4.61; H7 -3.33 -2.36 5.75; H8 -3.99 -3.32 4.42; C9 1.43 -0.88 4.17; H10 1.06 -0.98 5.21; H11 2.27 -0.17 4.24; C12 1.93 -2.24 3.65; H13 1.11 -2.96 3.55; H14 2.40 -2.14 2.66; H15 2.68 -2.68 4.32; C16 -0.78 1.79 3.36; H17 0.08 2.47 3.51; H18 -1.22 2.08 2.39; C19 -1.81 1.97 4.49; H20 -1.40 1.68 5.47; H21 -2.12 3.02 4.57; H22 -2.71 1.37 4.31; F23 -0.69 -1.13 1.97; Ti24 -2.99 -1.87 1.68; F25 -3.14 0.14 1.93; F26 -4.91 -2.21 1.91; F27 -2.77 -3.89 1.91; Al(s) -0.62 -1.04 -0.01; Ti(s) -2.95 -1.87 -1.25; Al(s) -5.33 -2.65 0.12; Al(s) -2.95 0.61 0.13; Al(s) -3.00 -4.35 0.15"}}, "notes": ["Whatever has over nine atoms other than H is in a wider cell than the rest. Each energy is taken against its own cell's clean slab."], "doubts": ["Some of these results are doubtful; see the notes after them."], "notes_on_the_results": {"doubts": ["TiF3* has a moment, but r²SCAN+rVV10 would make the whole slab a magnet. So that method ran without spin, and its energy includes rev-vdW-DF2's change with spin, of -0.01 eV.", "TiF3* has a moment in RPBE that differs from rev-vdW-DF2's by over 2 μB, so that energy may include the slab's own magnetism.", "The minimum just before the top, with the reactants side by side, lies 0.37 eV below them apart, so the barrier from there is that much higher."]}, "run_times": ["a search for a fragment's poses with the learned potential PET-MAD (135 atoms): 1,618 s on 16 vCPUs (AMD EPYC).", "a search for a step's saddles with the learned potential PET-MAD (139 atoms): 3,530 s on 16 vCPUs (AMD EPYC).", "rev-vdW-DF2 search for a saddle and its ends in our DFT code, with the learned potential PET-MAD choosing the steps, 2 runs (139 atoms): 1,831 to 3,196 s each on 16 vCPUs (AMD EPYC, Intel Xeon).", "rev-vdW-DF2 relaxation of a slab in our DFT code (112 atoms): 58 s on 16 vCPUs (AMD EPYC).", "rev-vdW-DF2 single point on a slab in our DFT code, with a search for lower electronic states, 3 runs (112 to 139 atoms): 32 to 1,037 s each on 16 vCPUs (AMD EPYC, Intel Xeon).", "r²SCAN+rVV10 single point on a slab in our DFT code, with a search for lower electronic states, 2 runs (112 to 139 atoms): 96 to 169 s each on 16 vCPUs (AMD EPYC).", "optB88-vdW single point on a slab in our DFT code, with a search for lower electronic states, 2 runs (112 to 139 atoms): 53 to 55 s each on 16 vCPUs (AMD EPYC).", "RPBE single point on a slab in our DFT code, with a search for lower electronic states, 2 runs (112 to 139 atoms): 35 to 48 s each on 16 vCPUs (AMD EPYC).", "searches for saddles and their ends with a learned potential, and not DFT (139 atoms): 54 s on one shared H100.", "rev-vdW-DF2 force constants of an adsorbate by finite differences in our DFT code, 5 runs (139 atoms): 934 to 2,847 s each on 16 vCPUs (AMD EPYC, Intel Xeon)."]}